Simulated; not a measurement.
{"material": "ZrO2 with Al on 6.25% of the cation sites, Ge on 3.12% of the cation sites and compensating vacancies on 1.56% of the O sites, stress-free", "series": ["Fluorite oxides with 2 Al on cation sites, 1 Ge on cation sites and 1 anion vacancy, in a cell of 32 formula units, stress-free: the host changes", "ZrO2 with 2 Al on cation sites, 1 X on cation sites and 1 anion vacancy, in a cell of 32 formula units, stress-free: the element X changes", "ZrO2 with 2 X on cation sites, 1 Ge on cation sites and 1 anion vacancy, in a cell of 32 formula units, stress-free: the element X changes", "ZrO2 with 2n Al on cation sites, n Ge on cation sites and n anion vacancies, in a cell of 32 formula units, stress-free: the number n changes"], "method": "Plane-wave PAW DFT in our DFT code, with static nuclei, in a neutral periodic cell of 32 formula units, Zr29Al2GeO63. Structures were searched with the learned potential PET-MAD, which also proposed the steps, and relaxed on r²SCAN+rVV10's forces at the k-point (¼, ¼, ¼). Values in r²SCAN, PBEsol and LDA are each relaxed again in that functional, on its own lattice, and HSE06's are single points on the r²SCAN+rVV10 structures. Energies, gaps and charges are taken on four k-points that include Γ, after a search for lower electronic states, which also tries spin in the main method, and in the others if the gap is narrow. A gap is between the last filled and the first empty level there, a defect's included. The smooth cutoff is centred at 570 eV, or 510 eV in HSE06. The cell's edges are free and its angles held, but for the monoclinic phase's own. The polar phase's long axis is a, its polar and spacer layers alternate along b, and its polar axis is c. Space groups are those of the pure oxides. Each phase was tested for a plateau by relaxing its atoms further, towards 0.001 eV/Å, and then its cell if they moved, and any fall of over 0.5 meV per formula unit was kept. The cations are in one fixed quasi-random arrangement. Coordinations are Hoppe's effective ones, with their weighted bond lengths. PET-MAD tried each compensating vacancy or guest anion on each site in turn, separately in each stress-free phase. The search for the tetragonal phase leans against forms in which Hf and Zr lose their eighth bond, and of two searches for a sevenfold phase, one that keeps it whole is preferred to one that half collapses. Two cells' levels are lined up by the mean electrostatic potential at their O atoms. There is no vibrational, surface or interface energy.", "known_errors": ["The checks against measurements give mean differences, for r²SCAN+rVV10 unless another method is named. Our marks were set beforehand. A value's is in brackets, and changes between compositions or stresses have to be within 50% of their size, with 80% going the right way.", "The polar phase's lattice constants, against measured ones of HfO2 with Ce, Y or Zr and of ZrO2: 0.6% off on 16 values (mark 1%). This met our marks.", "The HSE06 gap, against a film of Hf0.5Zr0.5O2: 6% too high on 1 value (mark 10%). This met our marks.", "The tetragonal phase's energy over the monoclinic's at 0 K, against the heats of that change in hot HfO2 and ZrO2: 28% too high on 2 values (mark 30%); the change is 98% off. This missed our marks.", "Whether the dopants with which one lab found a high remanent polarisation (Y, La, Sr, Ba, Nd, Sm and Er) favour polar over monoclinic HfO2, at 6.25%, more than those with a low one (Al, Ga, In, Mg, Co and Ni): 42 of 42 pairs go the right way. This met our marks. The order within either group wasn't tested.", "Which way HfO2's phases move with more Y, Sr, Ba, Mg or Ce, against experiment: 5 of 6 go the right way. This met our marks. The wrong one is Mg's.", "Other dopants weren't checked, nor the effects of vacancies or strain.", "VASP's r²SCAN+rVV10 differs by 6% on 23 energies (of 36 meV per formula unit on average).", "In undoped crystals, on 33 energies (of 47 meV per formula unit on average), the differences from the RPA are 6% for r²SCAN+rVV10, 33% for r²SCAN, 13% for PBEsol, 35% for LDA and 50% for HSE06.", "A doped cell's stress-free phases are searched twice, the second time harder. So a lower form may remain.", "Another quasi-random arrangement of the dopants changed 84 energies between phases by 24% on average, and 28 meV per formula unit at most."], "doubts": ["Some of these results are doubtful; see the notes after them."], "energy_over_the_polar_phase_meV_per_formula_unit": {"monoclinic (P2₁/c)": {"r²SCAN+rVV10": -18.4, "r²SCAN": -33.1, "PBEsol": -36.5, "LDA": -22.3, "HSE06": -46.9, "methods_agree_on_the_sign": "yes"}, "antipolar orthorhombic (Pbca)": {"r²SCAN+rVV10": 20.9, "r²SCAN": 27.6, "PBEsol": 19.7, "LDA": 17.8, "HSE06": 31.3, "methods_agree_on_the_sign": "yes"}, "tetragonal (P4₂/nmc)": {"r²SCAN+rVV10": -23.7, "r²SCAN": -22.0, "PBEsol": -19.5, "LDA": -31.1, "HSE06": -22.4, "methods_agree_on_the_sign": "yes"}}, "lowest_of_these": {"r²SCAN+rVV10": "tetragonal", "r²SCAN": "monoclinic", "PBEsol": "monoclinic", "LDA": "tetragonal", "HSE06": "monoclinic"}, "r²SCAN+rVV10_over_the_polar_phase_in_two_other_quasi_random_arrangements_searched_once_meV_per_formula_unit": [{"monoclinic": -36.1, "antipolar": -17.6, "tetragonal": -37.3}, {"monoclinic": -22.0, "antipolar": 10.4, "tetragonal": -39.1}], "changes": {"from": "ZrO2, stress-free", "the monoclinic (P2₁/c) phase's energy over the polar phase's, in meV per formula unit": {"r²SCAN+rVV10": 15.8, "r²SCAN": 17.3, "PBEsol": 16.2, "LDA": 17.2, "HSE06": 15.8, "methods_agree_on_the_sign": "yes"}, "the antipolar orthorhombic (Pbca) phase's energy over the polar phase's, in meV per formula unit": {"r²SCAN+rVV10": 34.7, "r²SCAN": 37.6, "PBEsol": 30.9, "LDA": 31.0, "HSE06": 38.7, "methods_agree_on_the_sign": "yes"}, "the tetragonal (P4₂/nmc) phase's energy over the polar phase's, in meV per formula unit": {"r²SCAN+rVV10": -50.5, "r²SCAN": -52.4, "PBEsol": -45.5, "LDA": -41.2, "HSE06": -54.1, "methods_agree_on_the_sign": "yes"}, "the polar phase's gap, in eV": {"r²SCAN+rVV10": -0.33, "r²SCAN": -0.3, "PBEsol": -0.24, "LDA": -0.27, "HSE06": -0.33, "methods_agree_on_the_sign": "yes"}, "the polar phase's last filled and first empty levels, in eV": {"HSE06": [-0.01, -0.34]}}, "phases": {"polar orthorhombic (Pca2₁)": {"search": "PET-MAD relaxed 155 starts, of which 95 kept this phase, and r²SCAN+rVV10 refined 6.", "r²SCAN+rVV10": {"a_b_c_A": [5.263, 5.024, 5.065], "volume_per_cation_site_A3": 33.48, "by_element": {"Al": {"coordination": 4.9, "bond_A": 1.892, "bader_charge_e": 2.59}, "Zr": {"coordination": 6.4, "bond_A": 2.133, "bader_charge_e": 2.69}, "Ge": {"coordination": 5.7, "bond_A": 1.896, "bader_charge_e": 2.56}, "O": {"coordination": 3.1, "bond_A": 2.103, "bader_charge_e": -1.36}}, "mean_anion_shifts_from_fluorite_A": {"tetragonal_along_a": 0.364, "polar_along_c": 0.194, "antipolar_along_c": 0.221}, "rms_shift_from_the_pure_phase_A": 0.23}, "r²SCAN": {"a_b_c_A": [5.285, 5.034, 5.077]}, "PBEsol": {"a_b_c_A": [5.246, 5.016, 5.055]}, "LDA": {"a_b_c_A": [5.191, 4.982, 5.017]}, "gap_eV": {"r²SCAN+rVV10": 4.07, "r²SCAN": 4.1, "PBEsol": 3.63, "LDA": 3.63, "HSE06": 5.19}, "lowest_sites_found": [{"what": "anion vacancy", "bonded_sites": ["Al", "Zr", "Zr"], "nearest_dopant_A": 2.1}]}, "monoclinic (P2₁/c)": {"search": "PET-MAD relaxed 91 starts, of which 91 kept this phase, and r²SCAN+rVV10 refined 17.", "r²SCAN+rVV10": {"a_b_c_A": [5.331, 5.106, 5.148], "angles_deg": [90.0, 90.0, 98.8], "volume_per_cation_site_A3": 34.62, "by_element": {"Al": {"coordination": 5.1, "bond_A": 1.91, "bader_charge_e": 2.59}, "Zr": {"coordination": 6.5, "bond_A": 2.129, "bader_charge_e": 2.68}, "Ge": {"coordination": 5.4, "bond_A": 1.902, "bader_charge_e": 2.54}, "O": {"coordination": 3.2, "bond_A": 2.104, "bader_charge_e": -1.36}}}, "r²SCAN": {"a_b_c_A": [5.345, 5.12, 5.159], "angles_deg": [90.0, 90.0, 98.9]}, "PBEsol": {"a_b_c_A": [5.311, 5.098, 5.152], "angles_deg": [90.0, 90.0, 99.2]}, "LDA": {"a_b_c_A": [5.262, 5.057, 5.118], "angles_deg": [90.0, 90.0, 99.1]}, "gap_eV": {"r²SCAN+rVV10": 3.95, "r²SCAN": 4.0, "PBEsol": 3.49, "LDA": 3.45, "HSE06": 5.05}, "last_filled_and_first_empty_levels'_shifts_from_the_polar_phase_eV": {"HSE06": [0.09, -0.04]}, "lowest_sites_found": [{"what": "anion vacancy", "bonded_sites": ["Al", "Zr", "Zr"], "nearest_dopant_A": 2.1}]}, "antipolar orthorhombic (Pbca)": {"search": "PET-MAD relaxed 91 starts, of which 91 kept this phase, and r²SCAN+rVV10 refined 8.", "r²SCAN+rVV10": {"a_b_c_A": [5.219, 5.016, 5.048], "volume_per_cation_site_A3": 33.04, "by_element": {"Al": {"coordination": 5.5, "bond_A": 1.958, "bader_charge_e": 2.6}, "Zr": {"coordination": 6.7, "bond_A": 2.14, "bader_charge_e": 2.69}, "Ge": {"coordination": 4.9, "bond_A": 1.879, "bader_charge_e": 2.46}, "O": {"coordination": 3.3, "bond_A": 2.114, "bader_charge_e": -1.36}}}, "r²SCAN": {"a_b_c_A": [5.23, 5.029, 5.063]}, "PBEsol": {"a_b_c_A": [5.21, 5.006, 5.038]}, "LDA": {"a_b_c_A": [5.171, 4.969, 4.996]}, "gap_eV": {"r²SCAN+rVV10": 4.0, "r²SCAN": 4.01, "PBEsol": 3.44, "LDA": 3.45, "HSE06": 5.12}, "last_filled_and_first_empty_levels'_shifts_from_the_polar_phase_eV": {"HSE06": [0.07, 0.0]}, "lowest_sites_found": [{"what": "anion vacancy", "bonded_sites": ["Al", "Ge", "Zr", "Zr"], "nearest_dopant_A": 2.2}]}, "tetragonal (P4₂/nmc)": {"search": "PET-MAD relaxed 91 starts, of which 91 kept this phase, and r²SCAN+rVV10 refined 18.", "r²SCAN+rVV10": {"a_b_c_A": [5.184, 5.072, 5.075], "volume_per_cation_site_A3": 33.36, "by_element": {"Al": {"coordination": 4.4, "bond_A": 1.829, "bader_charge_e": 2.58}, "Zr": {"coordination": 6.5, "bond_A": 2.143, "bader_charge_e": 2.69}, "Ge": {"coordination": 4.0, "bond_A": 1.78, "bader_charge_e": 2.5}, "O": {"coordination": 3.1, "bond_A": 2.095, "bader_charge_e": -1.36}}, "rms_shift_from_the_pure_phase_A": 0.29, "share_of_Hf_and_Zr_with_eight_bonds_of_those_that_vacancies_allow": 0.71}, "r²SCAN": {"a_b_c_A": [5.209, 5.084, 5.084]}, "PBEsol": {"a_b_c_A": [5.163, 5.062, 5.068]}, "LDA": {"a_b_c_A": [5.082, 5.019, 5.044]}, "gap_eV": {"r²SCAN+rVV10": 4.36, "r²SCAN": 4.37, "PBEsol": 3.84, "LDA": 3.91, "HSE06": 5.51}, "last_filled_and_first_empty_levels'_shifts_from_the_polar_phase_eV": {"HSE06": [0.0, 0.32]}, "lowest_sites_found": [{"what": "anion vacancy", "bonded_sites": ["Al", "Ge", "Zr", "Zr"], "nearest_dopant_A": 2.1}]}, "non-polar orthorhombic (Pbcn)": {"search": "PET-MAD relaxed 147 starts, of which 0 kept this phase, and r²SCAN+rVV10 refined 2.", "not_found": "In r²SCAN+rVV10 it relaxed to a structure nearer to the tetragonal phase. It ended 0.23 Å rms from the pure tetragonal phase, with 0 atoms over 0.7 Å from its sites, and 9% of the way to the polar phase. That end lies at -9.6 meV per formula unit from the polar phase."}}, "r²SCAN+rVV10_structure_of_the_polar_phase": {"cell_A": [[10.526, 0.0, 0.0], [0.0, 10.048, 0.0], [0.0, 0.0, 10.131]], "fractional_positions": {"Al": "0.9965 0.0005 0.0025; 0.5328 0.4951 0.5132", "Zr": "0.0153 0.0070 0.5002; 0.9868 0.2374 0.2444; 0.9891 0.2299 0.7594; 0.0194 0.5124 0.0011; 0.0050 0.5027 0.5028; 0.9964 0.7584 0.2482; 0.9830 0.7472 0.7474; 0.2386 0.0154 0.2410; 0.2481 0.0056 0.7460; 0.2683 0.2621 0.0148; 0.2663 0.2495 0.5022; 0.2352 0.5080 0.7396; 0.2734 0.7361 0.0037; 0.2581 0.7313 0.4804; 0.4996 0.0057 0.0063; 0.5115 0.0049 0.4956; 0.4893 0.2631 0.2657; 0.4852 0.2455 0.7529; 0.5250 0.5130 0.9924; 0.4913 0.7383 0.2521; 0.4783 0.7332 0.7281; 0.7345 0.0091 0.2439; 0.7287 0.0044 0.7541; 0.7624 0.2424 0.0007; 0.7660 0.2386 0.5014; 0.7371 0.5055 0.2556; 0.7384 0.5075 0.7458; 0.7702 0.7471 0.9987; 0.7573 0.7417 0.4983", "Ge": "0.2129 0.5012 0.2616", "O": "0.1426 0.1538 0.1308; 0.1133 0.1395 0.3788; 0.1423 0.1421 0.6312; 0.0963 0.0836 0.8803; 0.0732 0.4090 0.1800; 0.1815 0.4094 0.4195; 0.0698 0.4004 0.6732; 0.1808 0.4102 0.9165; 0.1599 0.6264 0.1313; 0.0980 0.6285 0.3704; 0.1342 0.6400 0.6203; 0.1185 0.6626 0.8799; 0.0862 0.8973 0.1210; 0.1625 0.8864 0.3831; 0.0804 0.9009 0.6674; 0.3933 0.1336 0.1329; 0.3608 0.1139 0.3794; 0.3883 0.1043 0.6305; 0.3465 0.1236 0.8823; 0.3187 0.3766 0.1842; 0.4350 0.3571 0.4385; 0.3184 0.3414 0.6788; 0.4337 0.3513 0.9274; 0.4122 0.6386 0.0966; 0.3330 0.6170 0.3305; 0.3924 0.5979 0.5936; 0.3662 0.6103 0.8583; 0.3364 0.8734 0.1421; 0.4185 0.8469 0.4097; 0.3190 0.8403 0.6486; 0.3864 0.8714 0.8870; 0.6395 0.1429 0.1260; 0.6127 0.1406 0.3768; 0.6363 0.1395 0.6275; 0.5988 0.1375 0.8795; 0.5746 0.4095 0.1675; 0.6765 0.4014 0.4282; 0.5701 0.4072 0.6740; 0.6878 0.4084 0.9198; 0.6529 0.6429 0.1281; 0.5943 0.6237 0.3797; 0.6344 0.6338 0.6191; 0.6159 0.6500 0.8690; 0.5734 0.9041 0.1682; 0.6705 0.8977 0.4117; 0.5700 0.8981 0.6626; 0.6657 0.9038 0.9251; 0.8955 0.1000 0.1128; 0.8635 0.1056 0.3708; 0.8903 0.1040 0.6240; 0.8463 0.1199 0.8671; 0.8226 0.3411 0.1757; 0.9293 0.3408 0.4203; 0.8253 0.3422 0.6739; 0.9415 0.3396 0.9325; 0.9031 0.6174 0.1275; 0.8545 0.6108 0.3784; 0.8842 0.6090 0.6269; 0.8690 0.6096 0.8769; 0.8285 0.8487 0.1719; 0.9258 0.8463 0.4221; 0.8178 0.8441 0.6704; 0.9259 0.8622 0.9145"}}, "notes_on_the_results": {"doubts": ["The cell that is listed as the polar phase is strongly distorted, and lies 28% of the way to the tetragonal phase. The other energies count from it."]}, "run_times": ["one phase's search with PET-MAD, and its r²SCAN+rVV10 relaxations in our DFT code, 20 runs (95 atoms): 459 to 2,744 s each on 8 vCPUs (AMD EPYC, Intel Xeon).", "tighter r²SCAN+rVV10 relaxations of the phases in our DFT code, 12 runs (95 atoms): 54 to 339 s each on 8 vCPUs (AMD EPYC, Intel Xeon).", "r²SCAN+rVV10 single points in our DFT code, with a search for lower electronic states and Bader charges (95 atoms): 1,810 s on 8 vCPUs (Intel Xeon).", "the phases, bands and saddle relaxed again in r²SCAN, in our DFT code, with steps from PET-MAD (95 atoms): 711 s on 8 vCPUs (AMD EPYC).", "tighter r²SCAN relaxations of the phases in our DFT code (95 atoms): 418 s on 8 vCPUs (Intel Xeon).", "r²SCAN single points in our DFT code, with a search for lower electronic states (95 atoms): 650 s on 8 vCPUs (Intel Xeon).", "the phases, bands and saddle relaxed again in PBEsol, in our DFT code, with steps from PET-MAD (95 atoms): 900 s on 8 vCPUs (Intel Xeon).", "tighter PBEsol relaxations of the phases in our DFT code (95 atoms): 359 s on 8 vCPUs (Intel Xeon).", "PBEsol single points in our DFT code, with a search for lower electronic states (95 atoms): 191 s on 8 vCPUs (Intel Xeon).", "the phases, bands and saddle relaxed again in LDA, in our DFT code, with steps from PET-MAD (95 atoms): 834 s on 8 vCPUs (Intel Xeon).", "tighter LDA relaxations of the phases in our DFT code (95 atoms): 150 s on 8 vCPUs (Intel Xeon).", "LDA single points in our DFT code, with a search for lower electronic states (95 atoms): 99 s on 8 vCPUs (AMD EPYC).", "HSE06 single points in our DFT code, with a search for lower electronic states (95 atoms): 2,138 s on 16 vCPUs (Intel Xeon).", "r²SCAN+rVV10 single points in our DFT code, with a search for lower electronic states, 2 runs (95 atoms): 137 to 163 s each on 8 vCPUs (AMD EPYC)."]}